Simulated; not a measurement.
{"material": "amorphous Si₀.₆Ta₀.₄O₁.₆N₀.₄ on monolayer MoTe₂", "family": "amorphous insulators on monolayer channels", "design": {"channel": "MoTe2", "host": "Si", "guest": "Ta", "share": 0.4, "nitrogen": 0.2}, "what": "one cell of amorphous Si₀.₆Ta₀.₄O₁.₆N₀.₄", "formula": "Ta14N14O56Si21", "method": "Quenched from the melt with the learned potential PET-MAD, which also gave the vibrations, and relaxed with its cell in r²SCAN (our DFT code). The gap with vibrations is from one snapshot, so its difference from the gap at rest is noisy. A gap is at Γ. It passes over one filled level for every 20 anions, and up to as many empty ones that are spread over fewer than ten atoms. The optical permittivity is from r²SCAN in VASP.", "check_against_measurements": {"summary": "This method failed its check, against 20 barriers for holes by photoemission on MoS₂ and WS₂ of one or more layers. A change of insulator was 1.31 eV off (root mean square), where 0.5 was allowed and predicting no change gives 1.28. The values were 1.0 eV off, and the worst, one each of TiO₂ and ZnO, 2.5 eV. Three changes of channel on silica were 0.95 eV off, against 0.57. Six conduction edges by internal photoemission were from 0.4 eV too low to 1.4 eV too high. These figures are from before hydrogen was tethered to the anions in the melt. The channel's gap, which the barrier for electrons subtracts, is unchecked, as are the density, the permittivity and the bonds.", "properties": {}}, "caveats": ["By our own rule, a cell is partly crystallised if its cations' strongest Bragg peak is over half a perfect crystal's. Glassy ones have 0.15 to 0.4 of it, and some lie between.", "The hybrid's gaps of these glasses can miss those of real films by about 2 eV either way. Silica's is 9.9 eV against a measured 8.9 (Afanas'ev and Stesmans, 2000)."], "quench_ps": 13.8, "partly_crystallised": false, "density_g_cm3": 4.459, "optical_permittivity_zz": 3.226, "gap_ev": {"r2scan": 3.859, "hse06": 4.826, "dielectric_dependent_pbe0": 6.112, "dielectric_dependent_pbe0_with_vibrations": 5.582}, "cations": {"Si": {"anions_around": 4.0, "median_bond_angstrom": 1.631}, "Ta": {"anions_around": 4.714, "median_bond_angstrom": 1.914}}, "largest_force_left_ev_angstrom": 0.055, "structure_from_learned_potential": {"lattice_angstrom": [[11.573, 0.0, 0.0], [0.0, 11.573, 0.0], [0.0, 0.0, 11.573]], "sites_fractional": [["Si", 0.6474, 0.9544, 0.9556], ["O", 0.8976, 0.5869, 0.7276], ["O", 0.4112, 0.1244, 0.2084], ["Si", 0.9169, 0.5093, 0.3923], ["O", 0.3085, 0.8728, 0.8291], ["O", 0.3313, 0.3268, 0.5478], ["O", 0.9502, 0.7914, 0.0923], ["O", 0.7251, 0.9621, 0.8367], ["O", 0.35, 0.8218, 0.039], ["O", 0.0823, 0.4134, 0.931], ["O", 0.6344, 0.4953, 0.1601], ["O", 0.2918, 0.9323, 0.2282], ["O", 0.238, 0.5535, 0.3799], ["N", 0.3145, 0.6679, 0.6503], ["Ta", 0.4014, 0.766, 0.7431], ["Si", 0.0789, 0.118, 0.2973], ["Ta", 0.7694, 0.4026, 0.1858], ["O", 0.8862, 0.59, 0.5006], ["Si", 0.826, 0.5792, 0.8463], ["Ta", 0.8281, 0.8758, 0.157], ["N", 0.2905, 0.2866, 0.079], ["Si", 0.8876, 0.2532, 0.4064], ["Si", 0.3657, 0.931, 0.9456], ["O", 0.4919, 0.4236, 0.6832], ["O", 0.4885, 0.4869, 0.469], ["O", 0.8036, 0.2897, 0.714], ["O", 0.9136, 0.6231, 0.9479], ["Ta", 0.343, 0.4357, 0.4263], ["N", 0.0838, 0.9624, 0.3082], ["N", 0.1723, 0.503, 0.1544], ["O", 0.647, 0.005, 0.6012], ["O", 0.1258, 0.908, 0.6024], ["Si", 0.7182, 0.2883, 0.603], ["Si", 0.3002, 0.425, 0.1432], ["O", 0.2489, 0.8078, 0.4062], ["Ta", 0.7683, 0.9433, 0.6837], ["O", 0.0206, 0.5698, 0.3193], ["N", 0.3016, 0.0643, 0.9526], ["N", 0.3385, 0.3566, 0.2806], ["Ta", 0.0426, 0.5159, 0.0293], ["Si", 0.5698, 0.4872, 0.5866], ["O", 0.567, 0.8441, 0.4553], ["Si", 0.0415, 0.9384, 0.7102], ["Si", 0.7796, 0.3148, 0.8488], ["Ta", 0.5832, 0.7839, 0.3066], ["Ta", 0.484, 0.9697, 0.5446], ["O", 0.1554, 0.7309, 0.2337], ["Si", 0.3516, 0.2079, 0.9614], ["N", 0.7771, 0.7844, 0.6492], ["O", 0.5163, 0.9139, 0.2264], ["Ta", 0.4325, 0.2644, 0.6749], ["Ta", 0.2283, 0.7827, 0.5632], ["Si", 0.6648, 0.7093, 0.7053], ["Si", 0.1559, 0.0379, 0.9172], ["O", 0.7329, 0.7635, 0.2452], ["O", 0.7886, 0.2223, 0.5028], ["O", 0.4095, 0.5075, 0.1131], ["O", 0.422, 0.021, 0.4029], ["O", 0.594, 0.2341, 0.6378], ["N", 0.4997, 0.6481, 0.2913], ["O", 0.1269, 0.6551, 0.9653], ["O", 0.5644, 0.8052, 0.7168], ["O", 0.1225, 0.9096, 0.9719], ["N", 0.8339, 0.9599, 0.3025], ["O", 0.688, 0.418, 0.5588], ["N", 0.5129, 0.9014, 0.9407], ["O", 0.5496, 0.6879, 0.0771], ["O", 0.9353, 0.8255, 0.4931], ["Ta", 0.9353, 0.6986, 0.6099], ["N", 0.9847, 0.1407, 0.4113], ["O", 0.8159, 0.2776, 0.2856], ["O", 0.8034, 0.5042, 0.3121], ["O", 0.8855, 0.0142, 0.0711], ["O", 0.0929, 0.6814, 0.583], ["O", 0.921, 0.0013, 0.6522], ["O", 0.3602, 0.2568, 0.8251], ["O", 0.9511, 0.3782, 0.4324], ["O", 0.6585, 0.0805, 0.0113], ["O", 0.8636, 0.2466, 0.9345], ["O", 0.4829, 0.2101, 0.0043], ["O", 0.7128, 0.867, 0.0415], ["O", 0.421, 0.1116, 0.6239], ["O", 0.7857, 0.4505, 0.8772], ["Si", 0.3118, 0.2228, 0.2153], ["Si", 0.1498, 0.5937, 0.2724], ["O", 0.1175, 0.0305, 0.7824], ["N", 0.0814, 0.1439, 0.9731], ["O", 0.6498, 0.269, 0.8757], ["N", 0.9937, 0.817, 0.7812], ["Si", 0.6198, 0.2132, 0.0009], ["O", 0.9041, 0.4384, 0.1033], ["Si", 0.4101, 0.996, 0.2656], ["Si", 0.1901, 0.8582, 0.2881], ["Ta", 0.948, 0.1599, 0.0471], ["Si", 0.522, 0.5791, 0.1653], ["N", 0.3683, 0.8826, 0.6082], ["O", 0.7084, 0.6556, 0.8284], ["O", 0.2105, 0.1654, 0.2937], ["O", 0.6083, 0.6146, 0.6205], ["Si", 0.4707, 0.7613, 0.9917], ["O", 0.6867, 0.2839, 0.0995], ["O", 0.0149, 0.1893, 0.1953], ["Ta", 0.9463, 0.9654, 0.4113], ["Ta", 0.0298, 0.7787, 0.942], ["O", 0.4425, 0.6801, 0.8813]]}, "structure_after_r2scan": {"lattice_angstrom": [[11.577, 0.045, -0.046], [0.045, 11.359, 0.184], [-0.046, 0.184, 11.941]], "sites_fractional": [["Si", 0.6511, 0.9521, 0.9496], ["O", 0.9085, 0.5922, 0.725], ["O", 0.4067, 0.1215, 0.2048], ["Si", 0.9105, 0.5095, 0.3854], ["O", 0.3134, 0.8876, 0.8287], ["O", 0.3371, 0.3218, 0.5402], ["O", 0.9513, 0.7788, 0.107], ["O", 0.7208, 0.9592, 0.8311], ["O", 0.3547, 0.8241, 0.0369], ["O", 0.0826, 0.4098, 0.9452], ["O", 0.6227, 0.4813, 0.1645], ["O", 0.2948, 0.9246, 0.2425], ["O", 0.2376, 0.5449, 0.3796], ["N", 0.2916, 0.6778, 0.6773], ["Ta", 0.3969, 0.7706, 0.7501], ["Si", 0.0682, 0.1229, 0.2864], ["Ta", 0.7662, 0.3999, 0.1862], ["O", 0.8727, 0.5893, 0.4895], ["Si", 0.8381, 0.579, 0.8417], ["Ta", 0.8264, 0.8703, 0.1532], ["N", 0.2957, 0.2944, 0.0745], ["Si", 0.8765, 0.2503, 0.4076], ["Si", 0.3707, 0.9366, 0.945], ["O", 0.4924, 0.4224, 0.6683], ["O", 0.4907, 0.4895, 0.4594], ["O", 0.8068, 0.2918, 0.7064], ["O", 0.9145, 0.6252, 0.9462], ["Ta", 0.3482, 0.4274, 0.4178], ["N", 0.0766, 0.9638, 0.299], ["N", 0.1675, 0.5021, 0.1608], ["O", 0.6504, 0.0006, 0.5971], ["O", 0.1207, 0.9124, 0.6336], ["Si", 0.7191, 0.2813, 0.6018], ["Si", 0.2986, 0.43, 0.1424], ["O", 0.2246, 0.8143, 0.4224], ["Ta", 0.7714, 0.943, 0.6859], ["O", 0.0202, 0.5701, 0.3248], ["N", 0.3089, 0.0723, 0.9572], ["N", 0.3407, 0.3532, 0.2744], ["Ta", 0.0404, 0.5164, 0.0341], ["Si", 0.5718, 0.4849, 0.5735], ["O", 0.567, 0.8378, 0.4535], ["Si", 0.0363, 0.9521, 0.7354], ["Si", 0.7906, 0.3098, 0.8387], ["Ta", 0.5875, 0.7819, 0.3078], ["Ta", 0.489, 0.9653, 0.5398], ["O", 0.159, 0.7305, 0.2421], ["Si", 0.3614, 0.2169, 0.9617], ["N", 0.7794, 0.7817, 0.6517], ["O", 0.5195, 0.9152, 0.2291], ["Ta", 0.4364, 0.2598, 0.6736], ["Ta", 0.2172, 0.7931, 0.5795], ["Si", 0.6659, 0.7015, 0.7013], ["Si", 0.1603, 0.0459, 0.9312], ["O", 0.7323, 0.7568, 0.2404], ["O", 0.7879, 0.2094, 0.5079], ["O", 0.4023, 0.5197, 0.1137], ["O", 0.4272, 0.0235, 0.4015], ["O", 0.5984, 0.2276, 0.6471], ["N", 0.5003, 0.6493, 0.2859], ["O", 0.1272, 0.6552, 0.9723], ["O", 0.5621, 0.7939, 0.7144], ["O", 0.1337, 0.913, 0.9855], ["N", 0.8244, 0.9605, 0.2898], ["O", 0.6855, 0.4083, 0.5445], ["N", 0.5166, 0.9013, 0.9375], ["O", 0.5542, 0.6853, 0.0741], ["O", 0.9257, 0.8388, 0.4972], ["Ta", 0.9258, 0.6921, 0.5946], ["N", 0.978, 0.1401, 0.4017], ["O", 0.7945, 0.2775, 0.2966], ["O", 0.8033, 0.5102, 0.3003], ["O", 0.8943, 0.0068, 0.066], ["O", 0.0826, 0.6844, 0.5763], ["O", 0.9195, 0.0133, 0.6707], ["O", 0.373, 0.2574, 0.8241], ["O", 0.9398, 0.376, 0.4314], ["O", 0.6616, 0.08, 0.0008], ["O", 0.8734, 0.2243, 0.9115], ["O", 0.4928, 0.2253, 0.0066], ["O", 0.719, 0.8619, 0.0339], ["O", 0.4255, 0.1083, 0.6189], ["O", 0.8135, 0.443, 0.8707], ["Si", 0.3087, 0.223, 0.2065], ["Si", 0.1484, 0.5902, 0.2754], ["O", 0.113, 0.047, 0.8018], ["N", 0.0907, 0.147, 0.9986], ["O", 0.6581, 0.2767, 0.8713], ["N", 0.9871, 0.8369, 0.8131], ["Si", 0.6295, 0.2177, 0.9933], ["O", 0.902, 0.4373, 0.1074], ["Si", 0.4116, 0.9941, 0.2696], ["Si", 0.1862, 0.8579, 0.2973], ["Ta", 0.9461, 0.1601, 0.0448], ["Si", 0.5197, 0.5801, 0.165], ["N", 0.3707, 0.879, 0.6042], ["O", 0.7115, 0.6413, 0.8197], ["O", 0.1992, 0.1691, 0.2755], ["O", 0.6185, 0.6093, 0.6115], ["Si", 0.4728, 0.7598, 0.99], ["O", 0.7091, 0.2783, 0.0865], ["O", 0.9912, 0.1973, 0.1944], ["Ta", 0.9383, 0.9668, 0.3951], ["Ta", 0.032, 0.7866, 0.96], ["O", 0.4411, 0.6802, 0.8845]]}, "run_times": ["r²SCAN and HSE06 on the channel in our DFT code, 2 runs (3 to 12 atoms): 17 to 235 s each on 16 vCPUs (AMD EPYC, Intel Xeon).", "melt, quench and vibrations of the glass with PET-MAD, 6 runs (105 atoms): 845 to 952 s each on 4 vCPUs (Intel Xeon).", "r²SCAN relaxation of the glass in our DFT code, 6 runs (105 atoms): 141 to 367 s each on 16 vCPUs (AMD EPYC, Intel Xeon).", "levels of the glass in our DFT code, once with HSE06 and twice with dielectric-dependent PBE0, 6 runs (105 atoms): 187 to 433 s each on 16 vCPUs (AMD EPYC, Intel Xeon).", "melt and quench of the film with PET-MAD, 16 runs (162 atoms): 2,442 to 3,248 s each on 4 vCPUs (AMD EPYC).", "relaxation of the sheet on the film with PET-MAD and D3, 16 runs (198 atoms): 333 to 951 s each on 4 vCPUs (AMD EPYC, Intel Xeon).", "r²SCAN+rVV10 relaxation of the stack in our DFT code, 16 runs (198 atoms): 106 to 210 s each on 16 vCPUs (AMD EPYC, Intel Xeon)."]}